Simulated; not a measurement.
{"material": "amorphous Al₆₁La₂₅Ti₁₄ oxide", "nominal_atomic_percent": {"Al": 23.74, "La": 9.73, "O": 61.09, "Ti": 5.45}, "how_its_cells_were_made": "The learned potential PET-MAD-S 1.6 cooled 6 melts of about 101 atoms (starting temperature 3300 to 3800 K) at 73 to 84 K/ps, with its pressure corrected to DFT's, to 45% of their starting temperature, and then to 300 K in a few ps. VASP, in r²SCAN+rVV10 without spin, then relaxed each glass's atoms and volume at 0 K. Springs kept the hot anions from pairing. So fast a quench leaves more disorder than a real glass has, and the composition may really crystallise or unmix.", "cell": "Number 1 of 6. One cell's values scatter about the glass's.", "atoms_in_the_cell": {"Al": 24, "La": 10, "O": 61, "Ti": 5}, "structure": {"method": "A learned potential's quench, last relaxed in r²SCAN+rVV10 by our DFT code.", "cubic_cell_side_angstrom": 10.73, "positions_angstrom": {"Al": [[0.15, 6.18, 0.87], [7.55, 2.71, 7.98], [4.96, 0.15, 3.89], [8.54, 7.26, 10.64], [5.65, 8.55, 9.4], [9.86, 4.74, 8.99], [10.68, 9.1, 9.56], [2.51, 4.14, 5.45], [5.23, 0.3, 0.84], [7.29, 8.44, 3.33], [7.81, 1.71, 1.92], [1.77, 4.53, 9.86], [7.81, 9.82, 0.41], [9.5, 2.93, 3.94], [3.72, 3.44, 7.56], [7.99, 5.09, 2.25], [3.27, 7.26, 0.24], [10.04, 3.16, 0.97], [2.11, 9.37, 5.1], [5.65, 6.44, 2.73], [2.82, 9.95, 1.88], [3.7, 2.31, 10.04], [5.41, 0.58, 8.07], [2.81, 9.86, 9.41]], "La": [[2.68, 6.68, 3.63], [1.49, 1.53, 4.03], [6.41, 4.85, 5.72], [4.7, 3.4, 2.53], [5.32, 8.76, 5.94], [2.33, 6.69, 7.6], [0.3, 1.75, 7.47], [5.63, 5.18, 9.97], [10.37, 9.11, 2.19], [9.87, 6.39, 4.76]], "O": [[4.26, 7.32, 9.49], [8.64, 0.17, 6.18], [4.86, 5.35, 3.88], [2.67, 3.58, 3.81], [7.42, 6.55, 3.36], [1.53, 5.6, 5.47], [4.45, 10.43, 2.28], [7.14, 1.02, 8.54], [0.45, 10.07, 0.22], [10.68, 4.54, 10.72], [9.16, 3.25, 8.4], [1.03, 10.64, 5.9], [6.31, 5.1, 1.65], [8.45, 5.86, 6.53], [8.7, 4.48, 3.82], [4.04, 4.59, 6.29], [10.1, 10.41, 8.35], [7.44, 2.63, 6.19], [6.11, 9.83, 10.67], [8.72, 9.08, 9.81], [8.61, 0.34, 1.26], [6.61, 10.14, 4.11], [2.06, 2.87, 10.39], [3.11, 8.0, 5.78], [4.42, 9.83, 8.54], [4.59, 3.42, 0.27], [10.41, 7.63, 10.68], [6.36, 3.97, 8.17], [8.98, 8.41, 7.04], [10.54, 2.62, 5.3], [6.76, 9.01, 8.03], [0.76, 4.96, 8.4], [3.32, 4.58, 8.87], [1.9, 0.74, 1.81], [2.94, 9.0, 0.37], [4.17, 6.7, 1.61], [8.33, 3.35, 1.36], [8.83, 6.14, 9.13], [2.3, 2.82, 6.64], [5.49, 1.81, 4.22], [0.55, 8.32, 5.16], [0.55, 6.63, 2.54], [3.85, 0.68, 10.62], [1.58, 8.63, 8.79], [8.15, 1.8, 3.67], [7.94, 8.5, 1.58], [10.36, 1.91, 10.53], [6.15, 1.57, 1.51], [1.84, 0.6, 9.1], [1.94, 6.07, 0.09], [10.31, 10.71, 3.81], [5.79, 0.34, 6.38], [2.07, 9.05, 3.18], [6.84, 7.28, 9.95], [8.88, 8.58, 4.2], [6.11, 6.76, 7.05], [3.55, 10.47, 4.83], [4.38, 2.03, 8.39], [5.5, 8.01, 3.62], [9.0, 6.02, 1.16], [10.65, 2.81, 2.57]], "Ti": [[1.15, 1.07, 0.06], [7.07, 1.16, 5.17], [10.02, 9.78, 5.3], [7.84, 7.09, 7.73], [8.38, 10.06, 7.88]]}}, "density": {"method": "The volume that VASP's r²SCAN+rVV10 gave after the learned potential's quench.", "known_error": "It was 4% from the measured density (root mean square) in 45 oxide glasses and dense films.", "g_per_cm3": 4.37}, "thermal_conductivity": {"method": "Calculated by the harmonic theory of Allen and Feldman, in r²SCAN+rVV10 without spin, by our plane-wave PAW DFT code. That relaxed the cell's atoms again at its volume, to 0.003 eV/Å, and found its force constants by perturbation theory, at 500 eV and Γ. They were interpolated to 4×4×4 wavevectors, with the long-ranged forces of the Born charges. A mode's diffusivity sums its couplings to the others by the heat flux, and we gave that sum's delta function a Gaussian's standard deviation of 1.3 meV, which is four spacings of the lower half of the modes. The modes have Bose–Einstein statistics, and the structure is frozen at every temperature. Anharmonicity, the long free paths of sound waves, any electrons' heat and a film's interfaces are left out.", "known_error": "It usually reads low, and it failed its check on films. For about 55 bulk oxide glasses at room temperature, it gave a median 0.8 of the measured value, and 0.65 to 1.1 for eight in ten. About a quarter of those were measured as diffusivities, which we multiplied by our own heat capacities. For 19 oxide and nitride films the median was 0.8 too, but that range was 0.5 to 1.6, and it predicted the changes between one laboratory's films no better than assuming none. In–Zn and In–Ga–Zn oxides read 0.45 to 0.75, and no oxide of Hf or Zr could be checked. Other temperatures are nearly unchecked, and the cold values can be much lower still, as Si₃N₄'s was at 100 K.", "at_300_k_w_per_m_k": 1.01, "along_x_y_and_z_at_300_k_w_per_m_k": [1.11, 1.01, 0.908], "by_temperature_w_per_m_k": {"100 K": 0.444, "150 K": 0.651, "200 K": 0.808, "250 K": 0.924, "300 K": 1.01, "400 K": 1.12, "500 K": 1.18, "600 K": 1.21}}, "dielectric_response": {"method": "Perturbation theory in r²SCAN+rVV10 by our DFT code, on a shifted 2×2×2 mesh, with the ions' part from the harmonic modes at Γ. One soft mode can dominate that part in a cell.", "known_error": "These weren't themselves checked against measurements. In 356 oxide cells both constants were a median 2% above those of a method in VASP, whose static constant erred by about 25% against measured oxides. That one was 1.6 to 1.8 times too high for five of nine films with much La or Zr, and only 0.4 to 0.6 of the four highest measured constants, those of Nb₂O₅, SrTa₂O₆, LaLuO₃ and a bismuth borate.", "electronic_dielectric_constant": 3.57, "static_dielectric_constant": 15.1, "mean_born_charges_e": {"Al": 2.82, "La": 4.08, "O": -2.13, "Ti": 4.34}}, "run_times": ["r²SCAN+rVV10 relaxation, perturbation theory with a field and Allen–Feldman sums in our DFT code (100 atoms): 368 s on 16 vCPUs (AMD EPYC)."]}